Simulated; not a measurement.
{"defect": "interstitial H", "place": "1.2 Å into the amorphous SiO₂ from interface 2, relaxed Si₀.₂₅Ge₀.₇₅(001) under SiO₂", "stack": "SiO₂ on relaxed Si₀.₂₅Ge₀.₇₅(001)", "series": ["interstitial H in a stack of SiO₂ on relaxed Si₀.₂₅Ge₀.₇₅(001), by its depth at interface 2, relaxed Si₀.₂₅Ge₀.₇₅(001) under SiO₂"], "model": "The clean cell has 212 atoms and is 11.2 × 11.2 Å in the plane. It repeats 18 Å of Si₀.₂₅Ge₀.₇₅ and 12 Å of amorphous SiO₂, with no vacuum. In the plane the Si₀.₂₅Ge₀.₇₅ has r²SCAN's lattice constant (a = 5.611 Å). The alloy is ordered, but its atoms that bond to the film's anions are all Si, and those that bear H are Ge. Its band edges are those of a 16-atom cell of another order, which in r²SCAN lay within 0.06 eV (about 10% of the gap) of the mean of six random 64-atom ones. The film is one small, fully bonded network of about 2.2 g/cm³, which stands in for the glass. The channel's atoms with one, two and three bonds to O number 5, 2 and 1 at interface 1, and 4, 3 and 2 at interface 2. The cell has the bonds of a model of SiO₂ on relaxed Si₀.₅Ge₀.₅(001). That is one of 48 networks that were annealed by switching bonds under a model of springs, with four H atoms on chosen sorts of site. The learned potential PET-MAD relaxed the lowest, and r²SCAN chose among eight for a low energy, a clean gap, a small field in the channel and a usual density. The cell was aged until 47 anneals and pushes with PET-MAD proposed nothing that r²SCAN put 0.01 eV lower. r²SCAN then relaxed its atoms and its period. A real interface has many local structures, and this is only one. The alloy's order has two planes of pure Ge and two of half Ge in turn, which a trend with depth will follow.", "method": "Plane-wave PAW DFT in our DFT code, with waves that fade out about a cutoff of 510 eV and end at 561, the one k-point (¼, ¼, ¼) and 0.01 eV of Gaussian smearing. The meta-GGA r²SCAN and the screened hybrid HSE06 each relaxed all the atoms, at a fixed lattice. The learned potential PET-MAD, which knows no charge, relaxed 74 starts near this site and proposed 32 forms. Rough neutral single points, and then the relaxed states' orbitals, suggested which charges could be stable with the Fermi level between about -1.6 and 2.5 eV on HSE06's scale below. No charge past ±4 was tried, nor past ±2 in a cell that differs from the clean one only by an O atom or an added H. r²SCAN relaxed the likeliest forms, and some that were built by rule, with the charge +1, 0 or −1. In each charge that it held, it also relaxed any new form among the lowest two that another learned potential found from those forms and 32 or more distortions. That search had two rounds, whose starts and forms are counted together, repeats included. The second had more and other distortions, and handed up to twice as many forms to r²SCAN. HSE06 relaxed the lowest of them and further starts, with the charge +1, 0 or −1. Each charge's lowest state was then solved again, in every functional, with a free spin and a search for lower electronic states. A charge counts only if it stays at the defect. Its periodic images are removed by this study's own solution of Komsa and Pasquarello's model, with a Gaussian charge and a fitted dipole between layers of calculated permittivity, lined up at the far atoms. As a check, HSE06 relaxed each state again in a cell of twice the area, without that search. A layer's band edges are calculated apart, in the same functional on a k-mesh, and lined up by the potential at its inner atoms. They are the bulk material's, and lack a thin layer's confinement, though a monolayer's are those of the lone sheet. A crystal's have r²SCAN's shift from spin–orbit coupling, which nothing else has, and a glass's lie in the tails of its bands. No energy has vibrations or temperature.", "known_errors": "Against 10 measured levels of dangling bonds at Si and SiC under SiO₂, HSE06 was 0.58 eV off on average (28% of the gap). That failed our check, as it did no better between like cases than predicting no change. On Si its +1/0 levels were on average 0.31 eV too low (28%), and its 0/−1 levels 0.13 eV too high (12%). Against 46 measured levels of main-group defects in bulk crystals, placed in the middle of such stacks' channels, HSE06 gave a value for 43, and was 0.13 eV off on average (7% of the gap). That missed our marks, but beat predicting no change between like cases. Against 24 measured levels of transition metals placed likewise, HSE06 was 0.18 eV off on average (13% of the gap). That passed our check. Against 9 measured levels in insulators, which are less surely assigned, HSE06 gave a value for 7, and was 0.54 eV off on average (8% of the insulator's calculated gap), mostly too low. That missed our marks, but beat predicting no change between like cases. Against 36 measured valence offsets at insulators, HSE06 was 0.73 eV off on average (36% of their size), mostly too low. That missed our marks, but beat predicting no change between like cases. HSE06's isotropic hyperfine couplings were a median of 22% from 9 measured ones. That missed our marks, but beat predicting no change between like cases. This stack's HSE06 barrier for electrons from Si₀.₂₅Ge₀.₇₅ into amorphous SiO₂, as a mean over its interfaces, is 0.81 eV (26%) under one laboratory's measurement. A 4×4 k-mesh moved r²SCAN's formation energies of seven defects by up to 0.03 eV (about 1%) in a stack on Si that is 12 Å wide, and a Si vacancy's by 0.18 eV (about 5%) in one of 11 Å. The search for forms had one round unless the method says two, and it can miss a lower one, above all in a glass. After one round, a harder search put some charge over 0.1 eV lower in r²SCAN in 18 of 70 random defects, by 0.55 eV on average (19% of those formation energies) and up to 1.3. After two, a third round did so in 8 of 50 others, by 0.47 eV on average (23% of those formation energies) and up to 1.0. A state with fewer than two unpaired electrons had our DFT code's light search for lower electronic states, and its standard one lowered none of 180 such states. In 139 defects, VASP's r²SCAN levels on the same structures differed by 0.02 eV on average (0.8% of the first layer's HSE06 gap).", "notes": ["In HSE06's charge 0 the defect's rebonding has left Ge14 short of a bond, about 5 Å away and 2.2 Å into the Si₀.₂₅Ge₀.₇₅ from interface 2, relaxed Si₀.₂₅Ge₀.₇₅(001) under SiO₂. In charge 0 an unpaired electron is centred there. In HSE06's charge −1 the defect's rebonding has left Ge19 short of a bond, about 5 Å away and 3.2 Å into the Si₀.₂₅Ge₀.₇₅ from interface 2, relaxed Si₀.₂₅Ge₀.₇₅(001) under SiO₂. A carrier on such an atom counts as staying at the defect, but the place given and the model of the images don't follow it there. ", "The defect may have further levels in its own layer's wider gap, since a charge whose orbital lies in the bands of Si₀.₂₅Ge₀.₇₅ can't be kept on it here.", "In charge −1 it lies 0.6 Å into the Si₀.₂₅Ge₀.₇₅ from interface 2, relaxed Si₀.₂₅Ge₀.₇₅(001) under SiO₂."], "conventions": "Edges, levels and orbitals count from each functional's own valence edge of Si₀.₂₅Ge₀.₇₅, where that layer comes nearest to the defect. A formation energy has the Fermi level there, and exchanges atoms with H₂ molecules. Atoms keep their numbers in the clean stack. The near atoms' places count from the defect's centre, with z across the layers. Each is at its periodic image nearest that, so a bond may cross the cell's edge. An IAO charge is an atom's charge in our DFT code's intrinsic atomic orbitals. A distortion includes any shift of whole layers against each other, which so small a cell can exaggerate.", "band_edges_eV": {"HSE06": {"Si₀.₂₅Ge₀.₇₅": {"valence": 0.0, "conduction": 0.83}, "amorphous SiO₂": {"valence": -4.38, "conduction": 3.09}}, "HISS": {"Si₀.₂₅Ge₀.₇₅": {"valence": 0.0, "conduction": 1.11}, "amorphous SiO₂": {"valence": -4.93, "conduction": 3.62}}, "TASK": {"Si₀.₂₅Ge₀.₇₅": {"valence": 0.0, "conduction": 0.82}, "amorphous SiO₂": {"valence": -4.14, "conduction": 4.36}}, "r²SCAN": {"Si₀.₂₅Ge₀.₇₅": {"valence": 0.0, "conduction": 0.48}, "amorphous SiO₂": {"valence": -3.74, "conduction": 2.62}}, "G₀W₀ from HSE06, in the bulk crystal, on HSE06's scale, with no like correction to the defect's levels": {"known_error": "G₀W₀'s edges aren't shown to be better than the hybrids'.", "Si₀.₂₅Ge₀.₇₅": {"valence": -0.53, "conduction": 0.48}}}, "lowest held charges as the Fermi level rises through the gap of Si₀.₂₅Ge₀.₇₅": {"HSE06": ["+1", "−1"], "HISS": ["+1", "−1"], "TASK": ["0", "−1"], "r²SCAN": ["−1"]}, "charge_transition_levels": [{"charges": "+1/0", "eV": {"HSE06": 0.26, "HISS": 0.39, "TASK": -0.02, "r²SCAN": 0.0}, "against Si₀.₂₅Ge₀.₇₅": {"in the gap": ["HSE06", "HISS", "r²SCAN"], "under the valence edge": ["TASK"]}, "in_HSE06": {"both_charges_can_be_the_lowest": false, "mass_weighted_distortion_angstrom_root_u": 5.1, "note": "The two charges differ in their bonds, so the distortion and any relaxation energy include that rebonding, which may have a barrier.", "from the edges of Si₀.₂₅Ge₀.₇₅, eV": {"over_valence": 0.26, "under_conduction": 0.57}, "from the edges of amorphous SiO₂, eV": {"over_valence": 4.64, "under_conduction": 2.83}, "at the fixed atoms of charge +1": {"vertical_level_eV": 0.63, "relaxation_energy_eV": 0.37}, "at the fixed atoms of charge 0": {"vertical_level_eV": -0.19, "relaxation_energy_eV": 0.44}, "eV in a cell of twice the area": 0.28}}, {"charges": "+1/−1", "eV": {"HSE06": 0.17, "HISS": 0.35, "TASK": 0.0, "r²SCAN": -0.02}, "against Si₀.₂₅Ge₀.₇₅": {"in the gap": ["HSE06", "HISS", "TASK"], "under the valence edge": ["r²SCAN"]}, "in_HSE06": {"both_charges_can_be_the_lowest": true, "mass_weighted_distortion_angstrom_root_u": 10.5, "note": "The two charges differ in their bonds, so the distortion and any relaxation energy include that rebonding, which may have a barrier.", "from the edges of Si₀.₂₅Ge₀.₇₅, eV": {"over_valence": 0.17, "under_conduction": 0.66}, "from the edges of amorphous SiO₂, eV": {"over_valence": 4.56, "under_conduction": 2.92}, "eV in a cell of twice the area": 0.16}}, {"charges": "0/−1", "eV": {"HSE06": 0.09, "HISS": 0.31, "TASK": 0.03, "r²SCAN": -0.05}, "against Si₀.₂₅Ge₀.₇₅": {"in the gap": ["HSE06", "HISS", "TASK"], "under the valence edge": ["r²SCAN"]}, "in_HSE06": {"both_charges_can_be_the_lowest": false, "mass_weighted_distortion_angstrom_root_u": 11.3, "note": "The two charges differ in their bonds, so the distortion and any relaxation energy include that rebonding, which may have a barrier.", "from the edges of Si₀.₂₅Ge₀.₇₅, eV": {"over_valence": 0.09, "under_conduction": 0.74}, "from the edges of amorphous SiO₂, eV": {"over_valence": 4.47, "under_conduction": 3.0}, "at the fixed atoms of charge 0": {"vertical_level_eV": 0.7, "relaxation_energy_eV": 0.61}, "eV in a cell of twice the area": 0.05}}], "U = E(q+1) + E(q−1) − 2E(q), in eV, by q": {"0": {"HSE06": -0.17, "HISS": -0.08, "TASK": 0.05, "r²SCAN": -0.05}}, "agreement_of_the_functionals": {"formation_energies_of_one_sign": "3 of 3"}, "run_times": ["r²SCAN relaxation in our DFT code, 36 runs (212 to 213 atoms): 55 to 985 s each on 16 vCPUs (AMD EPYC, AMD EPYC 9755, Intel Xeon, Intel Xeon 6975P-C, Intel Xeon Platinum 8488C).", "search of the defect's forms with the learned potential PET-MAD, 2 runs (213 atoms): 361 to 409 s each on 16 vCPUs (AMD EPYC).", "r²SCAN single point with a search for lower states in our DFT code, 6 runs (212 to 213 atoms): 140 to 329 s each on 16 vCPUs (AMD EPYC, Intel Xeon, Intel Xeon 6975P-C).", "r²SCAN rough single points on the proposed forms in our DFT code, 7 runs (213 atoms): 85 to 170 s each on 16 vCPUs (AMD EPYC, AMD EPYC 9755, Intel Xeon).", "relaxations with a learned potential, and not DFT, 6 runs (213 atoms): 8 to 22 s each on one shared H100.", "HSE06 relaxation in our DFT code, 5 runs (212 to 213 atoms): 328 to 1,064 s each on 16 vCPUs (AMD EPYC, Intel Xeon).", "HSE06 single point with a search for lower states in our DFT code (212 atoms): 38 s on one H200.", "HSE06 relaxation in our DFT code, 2 runs (213 atoms): 738 to 1,644 s each on 32 vCPUs (AMD EPYC, Intel Xeon).", "HSE06 single point with a search for lower states in our DFT code, 6 runs (213 atoms): 37 to 61 s each on one H100.", "HISS single point with a search for lower states in our DFT code, 4 runs (212 to 213 atoms): 52 to 64 s each on one H100.", "TASK single point with a search for lower states in our DFT code, 3 runs (213 atoms): 12 to 15 s each on one H100.", "TASK single point with a search for lower states in our DFT code (212 atoms): 139 s on 16 vCPUs (AMD EPYC).", "r²SCAN relaxation in our DFT code (212 atoms): 14 s on one H100.", "HSE06 relaxation in our DFT code (424 atoms): 44 s on one H200.", "HSE06 relaxation in our DFT code, 3 runs (425 atoms): 45 to 80 s each on one H100."]}